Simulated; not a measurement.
{"formula": "TmAgSi", "space_group": "P-62m", "property": "optical response and colour of a metal", "method": {"name": "r²SCAN", "program": "our DFT code", "known_error": "In our tests on 21 metals, its reflectance near 633 nm missed the measured one by 4 percentage points in the median, but by 19 to 28 in copper, TiN and AuAl₂, and in an earlier test by 38 in VN."}, "notes": ["The spectrum is that of independent particles, without local fields or spin–orbit coupling. The free electrons' damping isn't calculated, but taken as 0.1 eV. The transitions between bands are smeared by 0.1 eV, and their lifetimes, which would smooth peaks and dips, are left out.", "A reflectance is a flat surface's at normal incidence, and the colour is that of its mirror reflection in daylight. They and ε are means over polarisations. The film is free-standing and has that mean ε, and the sunlight is AM1.5G. The sphere is far smaller than the wavelength, and a value for a range is a mean over photon energy. The dip is the lowest clear local minimum from 390 to 750 nm, and its place is only rough.", "r²SCAN puts the filled d bands of Ag too high, so any transitions from them begin too low, in a true metal by some tenths of an eV. The 4f electrons of Tm are held in the core, so every transition from or to them is missing.", "The remaining notes are on the crystal's structure and ground state.", "Tm is calculated as trivalent, with its 4f electrons held in the core, so their moment and levels are left out. Its PAW file is pslibrary's, regenerated with an added f projector that was set by agreement with VASP."], "caution": "Some of these results are doubtful; see the notes after them.", "structure": {"cell": {"a": 6.951, "c": 4.129}, "sites": [["Tm", "3f", 0.4182, 0, 0], ["Ag", "3g", 0.7485, 0, 0.5], ["Si", "1a", 0, 0, 0], ["Si", "2d", "1/3", "2/3", 0.5]], "relaxed_in": "r²SCAN", "starting_structure": "a calculated one from the Materials Project"}, "values": {"unscreened_plasma_energy_of_free_electrons_eV": null, "polarisation_of_plasmon_and_onset": "none, as they are those of the mean ε", "lowest_plasmon_eV": null, "interband_onset_eV": null, "reflectance_percent": {"450 nm": 46, "550 nm": 46, "633 nm": 47, "650 nm": 48}, "permittivity_at_633_nm": {"ε1": 7.9, "ε2": 18}, "dip_in_reflectance": {"wavelength_nm": 570, "reflectance_percent": 46}, "interband_ε2": {"0.5 eV": 23, "0.75 eV": 15, "1 eV": 18, "1.25 eV": 25, "1.5 eV": 23, "2 eV": 18, "3 eV": 20, "5 eV": 7.9}, "colour_CIELAB": {"L*": 74, "a*": 0, "b*": -1, "C*": 1}, "sunlight_absorbed_by_an_opaque_piece_percent": 51, "daylight_through_a_10_nm_film_percent": 25, "width_of_hyperbolic_range_eV": 0.0, "absorption_of_a_small_sphere_in_water_um2_per_um3": {"400 to 700 nm": 11, "700 to 1350 nm": 3.9}, "mean_interband_ε2_from_800_to_2500_nm": 20}, "ground_state": {"method": "r²SCAN", "program": "our DFT code", "energy_above_hull_meV_per_atom": 0, "magnetic_order_without_4f_moments": "none"}, "notes_on_the_results": {"notes": ["In this method it is a semimetal, whose few free carriers depend on how the Fermi level is smeared. Their plasma energy comes out about 1.5 eV (1.2 across c and 2.0 along c), which is too rough to count as a value, and the plasmon gets none either.", "Up to 8 eV, the mean ε₂ of the transitions between bands has local peaks of 25 at 1.3 eV and 20 at 3.0 eV. It is already over 1 at 0.3 eV, the lowest energy that is looked at, so no onset is given.", "The absorption of a small sphere of it in water has no strong, clear peak between 0.5 and 5 eV, but rises to 64 μm² per μm³ by 5 eV. The sphere's plasmon needs ε₁ near −3.5 and a small ε₂.", "From 3.14 eV to 4.20 eV, ε₁ is negative for one polarisation and positive for another, and that is the widest of several such stretches. But to count as hyperbolic it has to be larger in size than ε₂ in both, and no such range is 0.05 eV wide. Within that stretch it comes nearest at 3.82 eV, where ε is −2.0 + 10i across c and 2.1 + 11i along c.", "The remaining notes are on the crystal's structure and ground state.", "Learned potentials relaxed some other structures of this formula and put them higher, and DFT didn't calculate them, so one may still be lower."]}, "run_times": {"this_property": ["Our DFT code, r²SCAN single point with independent-particle optics (9 atoms, 539 k-points, 66 empty bands): 34 min on 4 vCPUs (AMD EPYC)."]}}